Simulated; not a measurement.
{"formula": "SbP2", "space_group": "C2/m", "property": "orbital make-up of the electronic states", "method": {"name": "r²SCAN+rVV10, with Löwdin's projections of the states", "program": "our DFT code", "known_error": "In our tests on 61 crystals, our DFT code and VASP agreed within 0.05 eV on a centre and 1 point on a share nine times in ten, but another choice of orbitals often changes a share by 10 to 60% of itself, and typically moves a centre by 0.1 eV, or by 0.3 for an early metal's d and 0.7 for a metal's p."}, "notes": ["Our DFT code projects the states on free atoms' orbitals, made orthogonal by Löwdin's method, and our own script averages over energy, so counts and shares are approximate.", "A shell's centre is the mean energy of the middle 80% of its filled states, over all its element's atoms, and its marks are the means around their 10% and 90% points. Its count includes its share of the bonds, so a formally empty shell has one too.", "Energies are from the Fermi level, and states are counted down to −17 eV. A shell may have gaps between its marks, so its centre is a mean and needn't be a level. Weight in a distant band can pull a mark far out, and the centre too.", "Densities of states are of both spins, and are converged to about 5%, except beside narrow peaks and in dips. Those at the Fermi level are averaged over about 0.1 eV, so beside a steep edge they take in its tail.", "The rest of the states lies in shells that aren't named, such as most elements' outer s, or in no orbital, as between the atoms.", "These states are calculated without spin–orbit coupling, which would split Sb 5p."], "structure": {"cell": {"a": 12.414, "b": 3.701, "c": 6.295, "beta": 96.73}, "sites": [["Sb", "4i", -0.0005, 0, 0.2571], ["P", "4i", 0.307, 0, 0.5197], ["P", "4i", 0.3559, 0, 0.1947]], "relaxed_in": "r²SCAN+rVV10", "starting_structure": "a calculated one from the Alexandria database"}, "values": {"filled_shells": {"Sb 5s": {"electrons_per_atom": 1.8, "centre_eV": -9.26, "lower_mark_eV": -12.8, "upper_mark_eV": -3.4}, "Sb 5p": {"electrons_per_atom": 3.0, "centre_eV": -3.88, "lower_mark_eV": -9.6, "upper_mark_eV": -1.3}, "P 3p": {"electrons_per_atom": 3.4, "centre_eV": -4.4, "lower_mark_eV": -10.2, "upper_mark_eV": -1.5}}, "states_at_the_fermi_level_per_eV_per_atom": 0.11, "mean_states_per_eV_per_atom_in_ranges_from_the_fermi_level": {"−1.5 to 0 eV": 0.25, "−0.3 to 0 eV": 0.1, "0 to 0.3 eV": 0.13, "0 to 1.5 eV": 0.31}, "shares_at_the_fermi_level_percent": {"P 3p": 56, "Sb 5p": 20, "Sb 5s": 5, "the rest": 20}, "states_at_the_fermi_level_per_eV_per_atom_of_its_element": {"Sb 5s": 0.015, "Sb 5p": 0.064, "P 3p": 0.092}}, "ground_state": {"method": "r²SCAN+rVV10", "program": "our DFT code", "energy_above_hull_meV_per_atom": 101, "magnetic_order": "none"}, "notes_on_the_results": {"notes": ["Within 1.5 eV of the Fermi level the density of states, per eV and atom and averaged over about 0.1 eV, is highest (0.55) at +1.25 eV. Within 1.5 eV of the Fermi level it is lowest (0.090) at −0.05 eV.", "The remaining notes are on the crystal's structure and ground state.", "Another structure of this formula, one from Alexandria in space group C2/m too but with its atoms arranged differently, lies 48 meV per atom below the crystal."]}, "run_times": {"this_property": ["Our DFT code, r²SCAN+rVV10 single point with density of states (6 atoms, 600 k-points, 3,971-point k-mesh for the density of states): 16 s on 16 vCPUs (AMD EPYC)."]}}